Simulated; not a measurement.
{"material": "amorphous Al₂Si₂O₇ on InGaAs₂", "family": "amorphous insulators on silicon, germanium and other cubic channels", "design": {"channel": "InGaAs2", "host": "Si", "guest": "Al", "share": 0.5, "nitrogen": 0}, "what": "one cell of amorphous Al₂Si₂O₇", "formula": "Al22O77Si22", "method": "Quenched from the melt with the learned potential PET-MAD, which also gave the vibrations, and relaxed with its cell in r²SCAN (our DFT code). The gap with vibrations is from one snapshot, so its difference from the gap at rest is noisy. A gap is at Γ. It passes over one filled level for every 20 anions, and up to as many empty ones that are spread over fewer than ten atoms. The optical permittivity is from r²SCAN in VASP.", "check_against_measurements": {"summary": "This method failed its check, against internal photoemission from one group on 12 channels and photoemission from seven groups on silicon. Between channels, a change in the insulator's conduction edge over the channel's valence edge was 0.68 eV off (root mean square), where 0.5 was allowed and predicting no change gives 0.70. A change of insulator was 0.69 eV off for electrons, against 0.64, and 0.87 for holes, against 0.92. Without silica, both were about twice as far off as predicting no change. Against internal photoemission, the conduction edges of insulators other than silica lay 0.5 eV too low on silicon, on average, and 0.5 eV too high on germanium. Barriers for holes were 0.7 eV too high on average, and Al₂O₃'s and HfO₂'s on silicon 0.9 to 2.3 eV too high. Nine of the alloy channels weren't compared, SiGe among them. The channel's gap, which the barrier for electrons subtracts, is unchecked, as are the density, the permittivity and the bonds.", "properties": {}}, "caveats": ["By our own rule, a cell is partly crystallised if its cations' strongest Bragg peak is over half a perfect crystal's. Glassy ones have 0.15 to 0.4 of it, and some lie between.", "The hybrid's gaps of these glasses can miss those of real films by about 2 eV either way. Silica's is 9.9 eV against a measured 8.9 (Afanas'ev and Stesmans, 2000)."], "quench_ps": 13.8, "partly_crystallised": false, "density_g_cm3": 2.467, "optical_permittivity_zz": 2.344, "gap_ev": {"r2scan": 4.843, "hse06": 5.933, "dielectric_dependent_pbe0": 8.478, "dielectric_dependent_pbe0_with_vibrations": 8.279}, "cations": {"Al": {"anions_around": 4.273, "median_bond_angstrom": 1.786}, "Si": {"anions_around": 4.0, "median_bond_angstrom": 1.616}}, "largest_force_left_ev_angstrom": 0.04, "structure_from_learned_potential": {"lattice_angstrom": [[11.82, 0.0, 0.0], [0.0, 11.82, 0.0], [0.0, 0.0, 11.82]], "sites_fractional": [["O", 0.5412, 0.8563, 0.3006], ["O", 0.8917, 0.0952, 0.8851], ["O", 0.8248, 0.5154, 0.6546], ["Si", 0.5342, 0.7153, 0.6519], ["Si", 0.4477, 0.1425, 0.1877], ["Si", 0.9334, 0.0317, 0.531], ["Al", 0.5537, 0.871, 0.8037], ["O", 0.558, 0.4483, 0.403], ["O", 0.8703, 0.7032, 0.1879], ["O", 0.6935, 0.1548, 0.8081], ["Si", 0.2239, 0.2808, 0.1898], ["Al", 0.6981, 0.1703, 0.1159], ["O", 0.101, 0.691, 0.343], ["Si", 0.485, 0.5977, 0.065], ["O", 0.8732, 0.9201, 0.0195], ["O", 0.5126, 0.1347, 0.9264], ["Al", 0.0038, 0.2817, 0.7302], ["O", 0.2749, 0.4802, 0.7181], ["Al", 0.9195, 0.7762, 0.0697], ["O", 0.0241, 0.6846, 0.5484], ["O", 0.9513, 0.3828, 0.0303], ["Al", 0.8045, 0.3727, 0.651], ["Al", 0.4568, 0.5513, 0.4919], ["O", 0.8443, 0.0638, 0.4286], ["Al", 0.0064, 0.3557, 0.4704], ["O", 0.7775, 0.5167, 0.0142], ["Al", 0.1642, 0.7459, 0.227], ["O", 0.1705, 0.3079, 0.0705], ["O", 0.6813, 0.3338, 0.5796], ["O", 0.6321, 0.0606, 0.6459], ["O", 0.3077, 0.8103, 0.2605], ["O", 0.2224, 0.9715, 0.1073], ["Al", 0.5528, 0.1051, 0.7836], ["O", 0.5155, 0.4994, 0.1647], ["O", 0.0689, 0.9392, 0.9189], ["O", 0.5078, 0.7312, 0.7845], ["O", 0.958, 0.8962, 0.5438], ["Al", 0.1528, 0.103, 0.3931], ["O", 0.4705, 0.9871, 0.7732], ["O", 0.2693, 0.1304, 0.4815], ["O", 0.9693, 0.7141, 0.9438], ["O", 0.5075, 0.2347, 0.4553], ["Al", 0.2071, 0.4256, 0.4102], ["Si", 0.5744, 0.9658, 0.5635], ["Si", 0.3533, 0.4192, 0.6268], ["Si", 0.5673, 0.5327, 0.2876], ["O", 0.9666, 0.0047, 0.2559], ["Si", 0.6093, 0.3239, 0.4645], ["O", 0.6942, 0.579, 0.2746], ["O", 0.8586, 0.3058, 0.7819], ["O", 0.3682, 0.5814, 0.9934], ["O", 0.5715, 0.1958, 0.1843], ["Si", 0.0585, 0.7212, 0.8434], ["O", 0.3328, 0.2857, 0.6308], ["Si", 0.538, 0.0249, 0.0014], ["Al", 0.727, 0.8981, 0.969], ["Si", 0.7662, 0.6304, 0.6896], ["O", 0.8899, 0.6052, 0.3845], ["O", 0.3171, 0.4774, 0.4928], ["O", 0.7451, 0.6293, 0.8244], ["O", 0.068, 0.8156, 0.1279], ["O", 0.6763, 0.0419, 0.0416], ["O", 0.9321, 0.3083, 0.3558], ["Si", 0.9674, 0.0167, 0.9691], ["Al", 0.2085, 0.2167, 0.5912], ["O", 0.1113, 0.1937, 0.6941], ["O", 0.0209, 0.0943, 0.0653], ["O", 0.0352, 0.8103, 0.74], ["O", 0.1491, 0.1784, 0.2541], ["O", 0.1467, 0.307, 0.4817], ["O", 0.7137, 0.9214, 0.8174], ["Si", 0.7151, 0.6262, 0.9555], ["O", 0.2111, 0.6389, 0.1378], ["O", 0.8071, 0.1668, 0.2271], ["O", 0.8754, 0.0703, 0.6482], ["Si", 0.2376, 0.6181, 0.009], ["Al", 0.1537, 0.8724, 0.0164], ["O", 0.7582, 0.275, 0.015], ["O", 0.7429, 0.7698, 0.3627], ["Al", 0.4465, 0.7511, 0.2672], ["O", 0.4813, 0.46, 0.6126], ["O", 0.5791, 0.8486, 0.6353], ["O", 0.1686, 0.5122, 0.9527], ["O", 0.1755, 0.9819, 0.3117], ["O", 0.7395, 0.9628, 0.2577], ["Al", 0.0933, 0.0426, 0.1848], ["Al", 0.8032, 0.2143, 0.8823], ["O", 0.3983, 0.072, 0.3], ["Si", 0.0195, 0.6254, 0.4263], ["Al", 0.1578, 0.4913, 0.7985], ["Al", 0.4139, 0.1206, 0.4486], ["Al", 0.087, 0.3833, 0.9821], ["O", 0.454, 0.0025, 0.5204], ["O", 0.0459, 0.0975, 0.4915], ["O", 0.705, 0.2944, 0.3707], ["Si", 0.6664, 0.8809, 0.3437], ["Al", 0.3024, 0.9584, 0.2379], ["O", 0.1889, 0.7379, 0.9338], ["O", 0.4423, 0.6819, 0.5597], ["Si", 0.8232, 0.3989, 0.061], ["O", 0.9426, 0.3353, 0.5985], ["O", 0.2341, 0.3867, 0.2743], ["O", 0.5626, 0.8952, 0.9597], ["O", 0.0771, 0.3693, 0.8309], ["O", 0.8403, 0.7417, 0.6578], ["Al", 0.76, 0.0387, 0.7313], ["Si", 0.8017, 0.6653, 0.2971], ["O", 0.4754, 0.6225, 0.3467], ["O", 0.749, 0.7506, 0.007], ["O", 0.4781, 0.7138, 0.1313], ["Si", 0.8148, 0.2949, 0.295], ["O", 0.7951, 0.384, 0.1938], ["O", 0.6613, 0.9478, 0.4611], ["Si", 0.9657, 0.784, 0.6227], ["Si", 0.8459, 0.0412, 0.295], ["O", 0.07, 0.4936, 0.4364], ["O", 0.4496, 0.0273, 0.1075], ["O", 0.6456, 0.6393, 0.625], ["O", 0.584, 0.5955, 0.9731], ["O", 0.3515, 0.2334, 0.1627], ["O", 0.078, 0.6077, 0.7746]]}, "structure_after_r2scan": {"lattice_angstrom": [[11.642, -0.143, -0.257], [-0.143, 11.883, 0.276], [-0.257, 0.276, 11.901]], "sites_fractional": [["O", 0.5437, 0.8623, 0.3044], ["O", 0.8773, 0.0893, 0.8814], ["O", 0.8097, 0.5125, 0.6667], ["Si", 0.5227, 0.7158, 0.6542], ["Si", 0.4497, 0.1425, 0.1811], ["Si", 0.9367, 0.0306, 0.5384], ["Al", 0.5434, 0.8724, 0.7992], ["O", 0.5567, 0.4476, 0.4122], ["O", 0.8698, 0.6952, 0.1851], ["O", 0.6886, 0.1605, 0.7962], ["Si", 0.2287, 0.2808, 0.1947], ["Al", 0.7012, 0.1674, 0.112], ["O", 0.1053, 0.6994, 0.3475], ["Si", 0.487, 0.6019, 0.0752], ["O", 0.8674, 0.9142, 0.0208], ["O", 0.5073, 0.1304, 0.9097], ["Al", 0.0131, 0.286, 0.731], ["O", 0.2735, 0.4752, 0.7153], ["Al", 0.9136, 0.7683, 0.0635], ["O", 0.0278, 0.6868, 0.5507], ["O", 0.9538, 0.3836, 0.024], ["Al", 0.808, 0.372, 0.6509], ["Al", 0.4628, 0.5525, 0.5033], ["O", 0.8481, 0.0767, 0.4347], ["Al", 0.009, 0.363, 0.4728], ["O", 0.7793, 0.514, 0.999], ["Al", 0.1631, 0.742, 0.225], ["O", 0.1708, 0.3074, 0.0745], ["O", 0.689, 0.3254, 0.5724], ["O", 0.6365, 0.0568, 0.6392], ["O", 0.3111, 0.8066, 0.251], ["O", 0.2175, 0.9771, 0.109], ["Al", 0.5476, 0.1046, 0.7699], ["O", 0.5044, 0.5002, 0.1768], ["O", 0.0606, 0.946, 0.9182], ["O", 0.4982, 0.7302, 0.7852], ["O", 0.9521, 0.8943, 0.5406], ["Al", 0.1528, 0.0901, 0.3943], ["O", 0.4619, 0.9872, 0.7583], ["O", 0.2736, 0.1307, 0.4795], ["O", 0.9641, 0.7117, 0.9402], ["O", 0.5082, 0.2307, 0.4497], ["Al", 0.2119, 0.4241, 0.4093], ["Si", 0.5832, 0.9603, 0.5584], ["Si", 0.355, 0.4149, 0.6322], ["Si", 0.5644, 0.5333, 0.2969], ["O", 0.9737, 0.0199, 0.2712], ["Si", 0.6121, 0.3204, 0.4583], ["O", 0.6953, 0.5726, 0.2798], ["O", 0.8669, 0.3014, 0.7798], ["O", 0.3656, 0.601, 0.0036], ["O", 0.5767, 0.1949, 0.1761], ["Si", 0.0563, 0.721, 0.8448], ["O", 0.3352, 0.2812, 0.6358], ["Si", 0.5335, 0.0266, 0.9952], ["Al", 0.7178, 0.8947, 0.9694], ["Si", 0.7558, 0.629, 0.689], ["O", 0.8942, 0.6041, 0.3883], ["O", 0.3233, 0.4735, 0.4953], ["O", 0.7281, 0.6372, 0.8196], ["O", 0.065, 0.8135, 0.1245], ["O", 0.6744, 0.0419, 0.0396], ["O", 0.9294, 0.3175, 0.3596], ["Si", 0.9585, 0.0141, 0.9693], ["Al", 0.2085, 0.2098, 0.5888], ["O", 0.1137, 0.1964, 0.6947], ["O", 0.0105, 0.0909, 0.0659], ["O", 0.0339, 0.8112, 0.7391], ["O", 0.1543, 0.1744, 0.2563], ["O", 0.1469, 0.3077, 0.4823], ["O", 0.7053, 0.9243, 0.82], ["Si", 0.7087, 0.6241, 0.9506], ["O", 0.2008, 0.6329, 0.1423], ["O", 0.8092, 0.174, 0.2292], ["O", 0.881, 0.0621, 0.6534], ["Si", 0.2321, 0.6234, 0.0156], ["Al", 0.1492, 0.8787, 0.017], ["O", 0.7592, 0.2728, 0.0082], ["O", 0.7482, 0.767, 0.3536], ["Al", 0.4531, 0.7528, 0.2687], ["O", 0.4851, 0.4606, 0.6273], ["O", 0.5735, 0.8473, 0.6393], ["O", 0.1723, 0.5149, 0.9553], ["O", 0.1809, 0.9749, 0.3148], ["O", 0.7437, 0.9707, 0.2658], ["Al", 0.0937, 0.0446, 0.1854], ["Al", 0.7991, 0.2148, 0.8781], ["O", 0.4015, 0.0683, 0.2927], ["Si", 0.0268, 0.6287, 0.4309], ["Al", 0.1647, 0.4966, 0.8003], ["Al", 0.4153, 0.1155, 0.4401], ["Al", 0.0904, 0.3846, 0.9811], ["O", 0.4637, 0.9934, 0.5014], ["O", 0.0577, 0.0888, 0.5021], ["O", 0.6991, 0.303, 0.3582], ["Si", 0.6741, 0.8796, 0.3476], ["Al", 0.3029, 0.9556, 0.2388], ["O", 0.1839, 0.7444, 0.9391], ["O", 0.4276, 0.6801, 0.5621], ["Si", 0.825, 0.3975, 0.0516], ["O", 0.9485, 0.35, 0.6009], ["O", 0.2393, 0.384, 0.2775], ["O", 0.5524, 0.8969, 0.9574], ["O", 0.0852, 0.3711, 0.8326], ["O", 0.8389, 0.734, 0.6523], ["Al", 0.7635, 0.0421, 0.7368], ["Si", 0.8039, 0.662, 0.2961], ["O", 0.4819, 0.6255, 0.3551], ["O", 0.7455, 0.7459, 0.0028], ["O", 0.4986, 0.7151, 0.141], ["Si", 0.8127, 0.3018, 0.2908], ["O", 0.7979, 0.3871, 0.1829], ["O", 0.6778, 0.9297, 0.4705], ["Si", 0.9651, 0.781, 0.6204], ["Si", 0.8503, 0.0524, 0.3037], ["O", 0.0794, 0.4988, 0.4385], ["O", 0.4466, 0.0334, 0.0991], ["O", 0.6329, 0.6424, 0.6202], ["O", 0.5797, 0.5897, 0.982], ["O", 0.3571, 0.2392, 0.1663], ["O", 0.0812, 0.6114, 0.7794]]}, "run_times": ["r²SCAN and HSE06 on the channel's crystal in our DFT code (8 atoms): 279 s on 16 vCPUs (AMD EPYC).", "melt, quench and vibrations of the glass with PET-MAD, 6 runs (121 atoms): 1,973 to 2,787 s each on 4 vCPUs (AMD EPYC).", "r²SCAN relaxation of the glass in our DFT code, 6 runs (121 atoms): 88 to 274 s each on 16 vCPUs (AMD EPYC).", "levels of the glass in our DFT code, once with HSE06 and twice with dielectric-dependent PBE0, 6 runs (121 atoms): 221 to 248 s each on 16 vCPUs (AMD EPYC).", "melt and quench of the insulator on the channel with PET-MAD, 10 runs (265 atoms): 901 to 1,931 s each on 16 vCPUs (AMD EPYC, Intel Xeon).", "r²SCAN relaxation of the stack in our DFT code, 10 runs (265 atoms): 220 to 509 s each on 16 vCPUs (AMD EPYC, Intel Xeon)."]}